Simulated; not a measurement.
{"formula": "Na3Al2As3", "space_group": "Cmcm", "property": "refractive index and optical absorption", "method": {"name": "r²SCAN by independent particles, moved to HSE06's gap, without excitons, local fields, phonons or spin–orbit coupling", "program": "dft", "known_error": "In our tests on 54 crystals with direct gaps over 1.2 eV, it missed the refractive index measured below the gap by 3% on average, while Abbe numbers were about a quarter too high, and absorption near the edge was often only half the measured."}, "notes": ["The onsets share the error of HSE06's gap. In our tests on 150 semiconductors to which it gave 1 to 4 eV, HSE06 missed the measured gap by 0.3 eV on average, and was up to about 1 eV too narrow in ionic ones.", "Coordinates of k are in the reciprocal axes of the conventional cell.", "The remaining notes are on the crystal's structure and ground state.", "The gap in r²SCAN is typically 20 to 30% too narrow, by our tests."], "caution": "Some of these results are doubtful; see the notes after them.", "structure": {"cell": {"a": 17.953, "b": 6.938, "c": 6.002}, "sites": [["Na", "4c", 0, 0.1229, 0.25], ["Na", "8g", 0.1865, 0.8502, 0.25], ["Al", "8e", 0.4131, 0, 0], ["As", "4c", 0, 0.6987, 0.25], ["As", "8g", 0.152, 0.2827, 0.25]], "relaxed_in": "r²SCAN", "starting_structure": "a guess, made by putting other elements into another crystal's structure, and relaxing or resizing it with learned potentials"}, "values": {"refractive_index_at_long_wavelengths": 2.72, "electronic_permittivity": 7.4, "refractive_index_at_589_nm": 3.12, "refractive_index_at_589_nm_by_polarisation": {"along a": 3.12, "along b": 2.94, "along c": 3.31}, "birefringence_at_long_wavelengths": 0.231, "birefringence_at_589_nm": 0.368, "abbe_number": null, "onset_of_direct_absorption_at_1_per_μm_eV": 2.26, "onset_above_band_gap_eV": 0.21, "onset_of_direct_absorption_at_10_per_μm_eV": 2.78, "direct_absorption_at_589_nm_per_μm": 0.023, "efficiency_of_an_ideal_solar_cell_0.5_μm_thick_by_direct_absorption_percent": 15.4}, "ground_state": {"method": "r²SCAN", "program": "dft", "energy_above_hull_meV_per_atom": 0, "magnetic_order": "none"}, "notes_on_the_results": {"notes": ["Every transition is moved up by 0.22 eV, which makes the least direct gap 2.05 eV, as in HSE06. That is also its band gap.", "The transition across r²SCAN's least direct gap, at the zone-boundary point k = (1, 0, 0), is forbidden or nearly so: its Kane energy 2|p|²/m is under 0.01 eV. The first transition at that point whose mean Kane energy is 1 eV or more lies 0.18 eV higher.", "Some polarisation reaches 1 per μm at 2.22 eV, and at 2.63 eV all of them do, a spread of 0.42 eV. By axis, it is first reached at 2.22 eV along a, 2.63 eV along b and 2.37 eV along c.", "Up to 9 eV, the mean ε₂, smoothed by 0.1 eV, has a peak of 13 at 5.4 eV.", "Light of 589 nm lies above the direct gap, so the index there is the real part of a complex one, which we haven't tested and which can change fast with the wavelength. The mean index rises by 0.4609 from 656 to 486 nm, for an Abbe number of 4.6, which doesn't count, since the crystal absorbs at or near those wavelengths.", "Sunlight (AM1.5G) offers 13.4 mA/cm² above the band gap of 2.05 eV, of which a film 500 nm thick on a mirror, with no reflection at its front, absorbs 9.6. With only the radiative loss of a perfect absorber with that gap, a film's efficiency would be 15.4%."]}, "run_times": {"this_property": ["HSE06 single point with band energies (16 atoms, 32 k-points, bands at 3 k-points): 33 s on 16 vCPUs (Intel Xeon).", "r²SCAN single point with independent-particle optics (16 atoms, 48 k-points, 24-point k-mesh for the optics, 148 bands, k·p interpolation between the k-points): 2.2 min on 4 vCPUs (Intel Xeon).", "r²SCAN single point with independent-particle optics (16 atoms, 48 k-points, 1 k-point for the optics, 28 empty bands): 44 s on 4 vCPUs (Intel Xeon).", "Together these used 20 vCPU-minutes."]}}